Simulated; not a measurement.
{"formula": "Ca6PdAu5", "space_group": "Cmmm", "property": "orbital make-up of the electronic states", "method": {"name": "r²SCAN, with Löwdin's projections of the states", "program": "our DFT code", "known_error": "In our tests on 61 crystals, our DFT code and VASP agreed within 0.05 eV on a centre and 1 point on a share nine times in ten, but another choice of orbitals often changes a share by 10 to 60% of itself, and typically moves a centre by 0.1 eV, or by 0.3 for an early metal's d and 0.7 for a metal's p."}, "notes": ["Our DFT code projects the states on free atoms' orbitals, made orthogonal by Löwdin's method, and our own script averages over energy, so counts and shares are approximate.", "A shell's centre is the mean energy of the middle 80% of its filled states, over all its element's atoms, and its marks are the means around their 10% and 90% points. Its count includes its share of the bonds, so a formally empty shell has one too.", "Energies are from the Fermi level, and states are counted down to −12 eV. A shell may have gaps between its marks, so its centre is a mean and needn't be a level. Weight in a distant band can pull a mark far out, and the centre too.", "Densities of states are of both spins, and are converged to about 5%, except beside narrow peaks and in dips. Those at the Fermi level are averaged over about 0.1 eV, so beside a steep edge they take in its tail.", "The empty d shell of Ca is projected on for the shares, and not for the counts.", "The d shell of Ca is wide enough to take in part of the neighbours' states, so its weight at the Fermi level can be too high.", "These states are calculated without spin–orbit coupling, which would split Au 5d."], "caution": "Some of these results are doubtful; see the notes after them.", "structure": {"cell": {"a": 5.066, "b": 15.198, "c": 7.198}, "sites": [["Ca", "4k", 0, 0, 0.2485], ["Ca", "8n", 0, 0.3343, 0.2483], ["Pd", "2b", 0.5, 0, 0], ["Au", "2c", 0.5, 0, 0.5], ["Au", "4i", 0, 0.1634, 0], ["Au", "4j", 0, 0.1677, 0.5]], "relaxed_in": "r²SCAN", "starting_structure": "a calculated one from the Alexandria database"}, "values": {"filled_shells": {"Pd 4d": {"electrons_per_atom": 9.7, "centre_eV": -2.7, "lower_mark_eV": -3.3, "upper_mark_eV": -2.3}, "Au 5d": {"electrons_per_atom": 9.8, "centre_eV": -4.81, "lower_mark_eV": -5.3, "upper_mark_eV": -4.2}}, "states_at_the_fermi_level_per_eV_per_atom": 0.62, "mean_states_per_eV_per_atom_in_ranges_from_the_fermi_level": {"−1.5 to 0 eV": 0.29, "−0.3 to 0 eV": 0.54, "0 to 0.3 eV": 0.66, "0 to 1.5 eV": 0.55}, "shares_at_the_fermi_level_percent": {"Ca 3d": 52, "Au 5d": 3, "Pd 4d": 1, "the rest": 44}, "states_at_the_fermi_level_per_eV_per_atom_of_its_element": {"Ca 3d": 0.65, "Pd 4d": 0.1, "Au 5d": 0.043}}, "ground_state": {"method": "r²SCAN", "program": "our DFT code", "energy_above_hull_meV_per_atom": 38, "magnetic_order": "none"}, "notes_on_the_results": {"notes": ["Within 1.5 eV of the Fermi level the density of states, per eV and atom and averaged over about 0.1 eV, is highest (0.66) at +0.10 eV. Within 1.5 eV of the Fermi level it is lowest (0.18) at −1.05 eV.", "The rest of the states lies in shells that aren't named, such as most elements' outer s, or in no orbital, as between the atoms. At the Fermi level it is so large that the named shells are a poor description. Most metals' empty p shells aren't projected on, so their neighbours' counts and shares take in part of that weight."]}, "run_times": {"this_property": ["Our DFT code, r²SCAN single point with density of states, 2 runs (12 atoms, 320 k-points, 1,764-point k-mesh for the density of states): 43 to 47 s each on 16 vCPUs (AMD EPYC).", "Of these, the runs added for the analysis of the shells (methods run: r²SCAN) used 11 vCPU-minutes.", "Of these, the runs added for the analysis of the Fermi level (methods run: r²SCAN) used 13 vCPU-minutes.", "A calculation may also rest on runs that weren't added for it."]}}